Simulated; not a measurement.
{"formula": "K2NF7", "space_group": "P-1", "property": "band gap", "method": {"name": "HSE06, without phonons or spin–orbit coupling", "program": "dft", "known_error": "We have no test on such magnets, and in our tests on 44 magnetic insulators of 3d metals HSE06 missed the measured gap by 0.7 eV on average."}, "notes": ["The least direct gap is taken within one spin.", "Coordinates of k are in the reciprocal axes of the conventional cell.", "The remaining notes are on the crystal's structure and ground state.", "r²SCAN can choose the wrong magnetic order, or give one to a crystal that really has none."], "caution": "The crystal's structure or ground state is in some doubt; see the notes after the results.", "values": {"band_gap_eV": 4.52, "gap_type": "indirect", "valence_top_at": "zone-boundary point k = (0.5, 0.5, 0)", "conduction_bottom_at": "zone-boundary point k = (0, 0.5, 0)", "least_direct_gap_eV": 4.55, "least_direct_gap_at": "zone-boundary point k = (0, 0.5, 0)", "sizes_of_the_largest_moments_within_atomic_spheres_μB": {"F": 0.49}}, "structure": {"cell": {"a": 7.167, "b": 7.814, "c": 7.987, "alpha": 77.5, "beta": 63.56, "gamma": 63.04}, "sites": [["K", "2i", 0.114, 0.0241, 0.2491], ["K", "2i", 0.3795, 0.9901, 0.7504], ["N", "2i", 0.2987, 0.5742, 0.2933], ["F", "2i", 0.0665, 0.86, 0.011], ["F", "2i", 0.1781, 0.1416, 0.5044], ["F", "2i", 0.1851, 0.4982, 0.2516], ["F", "2i", 0.2659, 0.5106, 0.4749], ["F", "2i", 0.3206, 0.8612, 0.4956], ["F", "2i", 0.4392, 0.1403, 0.99], ["F", "2i", 0.4755, 0.5467, 0.8033]], "relaxed_in": "r²SCAN", "starting_structure": "a calculated one from the Alexandria database"}, "ground_state": {"method": "r²SCAN", "program": "dft", "energy_above_hull_meV_per_atom": 29, "band_gap_eV": 2.6, "magnetic_order": "ferromagnetic", "kind_of_order_is_decided_in_this_method": false}, "notes_on_the_results": {"notes": ["Both edges belong to the minority spin.", "The remaining notes are on the crystal's structure and ground state.", "The magnetic order is undecided, since the lowest states are too close to rank with confidence."]}, "run_times": {"this_property": ["HSE06 single point with band energies (20 atoms, 3×3×3 k-mesh, bands at 9 k-points, spin-polarised): 70 s on 16 vCPUs (Intel Xeon)."]}}